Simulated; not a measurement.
{"formula": "Hg3HfS2Cl6", "space_group": "P2_1/c", "property": "Bader charges", "method": {"name": "r²SCAN+rVV10, with Bader's analysis of the density", "program": "our DFT code", "known_error": "In our tests on over 100 crystals, our DFT code's and VASP's mean charges of an element differed by 0.01 e in the median, and by about 0.3 e at most, in perchlorates, where our DFT code's match a calculation with all the electrons."}, "notes": ["A Bader charge is not an oxidation state: in a salt it's usually smaller, and in an alloy it also counts how the atoms share the space.", "Our own script averages the atoms' charges, and gives any maximum of the density on a bond between two like atoms of a non-metal or metalloid to those atoms.", "The values leave out spin–orbit coupling.", "The remaining notes are on the crystal's structure and ground state.", "The gap of a halide in r²SCAN+rVV10 is typically 25 to 35% too narrow, by our tests."], "structure": {"cell": {"a": 6.52, "b": 7.34, "c": 12.931, "beta": 92.33}, "sites": [["Hg", "2a", 0, 0, 0], ["Hg", "4e", 0.0075, 0.1966, 0.2635], ["Hf", "2d", 0.5, 0, 0.5], ["S", "4e", 0.1639, 0.5433, 0.6689], ["Cl", "4e", 0.1758, 0.6425, 0.9402], ["Cl", "4e", 0.3552, 0.0557, 0.669], ["Cl", "4e", 0.3706, 0.2076, 0.9341]], "relaxed_in": "r²SCAN+rVV10", "starting_structure": "a calculated one from the Materials Cloud three-dimensional crystals database, as copied in the data set Massive Atomic Diversity"}, "values": {"mean_charges_e": {"Hg": 0.71, "Hf": 2.5, "S": -0.33, "Cl": -0.66}, "mean_basin_volumes_Å3": {"Hg": 23.1, "Hf": 11.4, "S": 24.7, "Cl": 29.4}}, "ground_state": {"method": "r²SCAN+rVV10", "program": "our DFT code", "energy_above_hull_meV_per_atom": 0, "magnetic_order": "none"}, "run_times": {"this_property": ["Our DFT code, r²SCAN+rVV10 single point with Bader charges (24 atoms, 72 k-points): 28 s on 16 vCPUs (AMD EPYC)."]}}